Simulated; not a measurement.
{"formula": "Li2ZnMnCl6", "space_group": "R3", "property": "band gap", "method": {"name": "HSE06, without phonons or spin–orbit coupling", "program": "dft"}, "notes": ["Whether the gap is direct is judged in the zone of the magnetic cell, which is twice as large as the crystal's primitive cell and folds its bands.", "Excitations within a partly filled d shell can absorb light far below this gap.", "The remaining notes are on the crystal's structure and ground state.", "r²SCAN+U can choose the wrong magnetic order, or give one to a crystal that really has none."], "structure": {"cell": {"a": 6.301, "c": 17.266}, "sites": [["Li", "3a", 0, 0, 0], ["Li", "3a", 0, 0, 0.4989], ["Zn", "3a", 0, 0, 0.1946], ["Mn", "3a", 0, 0, 0.694], ["Cl", "9b", 0.021, 0.3421, 0.2643], ["Cl", "9b", 0.0257, 0.671, 0.7667]], "relaxed_in": "r²SCAN+U (U = 1.7 eV on Mn)", "starting_structure": "a calculated one from the Alexandria database"}, "values": {"band_gap_eV": 4.95, "gap_type": "indirect, but nearly direct", "least_direct_gap_eV": 4.97, "sizes_of_the_largest_moments_within_atomic_spheres_μB": {"Mn": 4.48}}, "ground_state": {"method": "r²SCAN+U", "program": "dft", "energy_above_hull_meV_per_atom": 39, "band_gap_eV": 4.17, "magnetic_order": "antiferromagnetic"}, "notes_on_the_results": {"on_the_method": {"known_error": "We have no test on such salts of divalent manganese, and in our tests on ten ionic halides without moments, to which it gave 4 to 6 eV, HSE06 was 1.1 to 2.6 eV narrower than the measured band gap."}}, "run_times": {"this_property": ["HSE06 single point with band energies (20 atoms, 16 k-points, bands at 3 k-points, spin-polarised): 79 s on 16 vCPUs (Intel Xeon)."]}}